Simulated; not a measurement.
{"formula": "PbS", "space_group": "Fm-3m", "property": "an insulator's optical gap, which is its quasiparticle gap less the exciton's binding", "method": {"name": "G₀W₀ with the Wannier–Mott model, starting from the crystal as relaxed in r²SCAN+rVV10", "program": "dft", "as_run": ["Optical gap by G₀W₀, with the Wannier–Mott model in place of the Bethe–Salpeter equation, in the DFT code, from r²SCAN's states on its structure from r²SCAN+rVV10. Spin–orbit coupling, phonons and the ions' screening are left out."], "by_quantity": ["optical gap: G₀W₀ and the Wannier–Mott model, for the lowest exciton, which may be dark or indirect; with the binding by the Wannier–Mott model"], "in_general": "The lowest singlet exciton's binding energy is taken off G₀W₀'s gap from r²SCAN, which copper can make 1 eV too low. Spin–orbit coupling, phonons and the ions' screening are left out. The result missed 45 measured optical gaps above 3 eV by 0.4 eV on average, against HSE06's 0.8. It was 0.3 eV too high in d⁰ and f⁰ oxides under 5 eV, probably partly because our basis is incomplete, and averaged 0.3 too low above 5 eV. The DFT code calculates the quasiparticle levels and solves the equation. Our own scripts extrapolate both in k-points and basis, subtract the binding from the gap, and use the Wannier–Mott formula for an exciton that is too wide.", "caveats": ["No parameter was fitted to measurement, but r²SCAN is G₀W₀'s usual start here because it came nearest to measured gaps in tests, which may have included this crystal."]}, "notes": ["Optical gap by G₀W₀, with the Wannier–Mott model in place of the Bethe–Salpeter equation, in the DFT code, from r²SCAN's states on its structure from r²SCAN+rVV10. Spin–orbit coupling, phonons and the ions' screening are left out."], "values": {"optical_gap_by_G₀W₀_and_the_Wannier–Mott_model_in_eV": "0.91 (with the binding by the Wannier–Mott model)", "energy_of_the_lowest_direct_exciton_by_G₀W₀_and_the_Wannier–Mott_model_in_eV": 0.91, "excess_of_the_least_direct_gap_over_the_band_gap_by_G₀W₀_before_the_exciton_in_eV": 0, "binding_energy_of_the_exciton_that_the_optical_gap_counts_in_eV": "0.01 (by the Wannier–Mott model)", "band_gap_by_G₀W₀_before_the_exciton_in_eV": 0.92, "is_found_to_have_a_dark_or_weak_lowest_exciton_with_no_bright_line_within_0.4_eV_(counted_as_no_if_its_brightness_isn't_calculated)": false}, "structure": {"cell": {"a": 5.941}, "sites": [["Pb", "4a", 0, 0, 0], ["S", "4b", 0.5, 0.5, 0.5]], "relaxed_in": "r²SCAN+rVV10", "starting_structure": "a measured one from the Crystallography Open Database"}, "notes_on_the_results": {"notes": ["Band gap by G₀W₀: 0.92 eV, direct, at L.", "The bands' curvature at r²SCAN's least direct gap suggests an exciton with a radius of 99 Å, too wide for the equation's k-meshes, so the equation wasn't tried. The Wannier–Mott model stands in, with r²SCAN's masses and an electronic permittivity of 14.35 by perturbation theory. It gives a binding energy of 0.01 eV. The exciton's brightness isn't calculated.", "Optical gap: 0.91 eV, with a numerical error of about 0.06 eV.", "Spin–orbit coupling narrows r²SCAN's gap by 0.50 eV, which isn't included."], "on_the_method": {"caveats": ["The bands' curvature at r²SCAN's least direct gap suggests an exciton with a radius of 99 Å, too wide for the equation's k-meshes, so the equation wasn't tried. The Wannier–Mott model stands in, with r²SCAN's masses and an electronic permittivity of 14.35 by perturbation theory. It gives a binding energy of 0.01 eV."], "uncertainty_of_the_calculation": {"optical gap": "0.06 eV"}}}, "run_times": {"this_calculation": ["G₀W₀@r²SCAN quasiparticle energies with their ground state, 6 runs (2 atoms): from 2 s (2×2×2 k-mesh, 129 bands, 100 eV screening cutoff) to 2.7 min (2×2×2 k-mesh, 1,764 bands, 600 eV screening cutoff) on 4 vCPUs (Intel Xeon), summing to 5.8 min.", "r²SCAN+rVV10 single point with band energies (2 atoms, 432 k-points, bands at 25 k-points): 2 s on 4 vCPUs (Intel Xeon).", "r²SCAN single point, 2 runs (2 atoms): 1 s (9×9×9 k-mesh) and 2 s (6×6×6 k-mesh) on 4 vCPUs (Intel Xeon).", "r²SCAN single point with band energies, 5 runs (2 atoms): from 1 s (432 k-points, bands at 12 k-points) to 6 s (7×7×7 k-mesh, bands at 6 k-points) on 4 vCPUs (Intel Xeon), summing to 18 s.", "r²SCAN DFPT permittivity and Born charges with their ground state (2 atoms, 11×11×11 k-mesh, 12×12×12 k-mesh for the field's response in a reduced basis, 16×16×16 k-mesh for the sum of the electric susceptibility): 45 s on 4 vCPUs (Intel Xeon).", "r²SCAN+SOC single point with band energies, 2 runs (2 atoms, 7×7×7 k-mesh): 4 s (bands at 6 k-points) and 17 s (with a search for the band edges over many further k-points) on 4 vCPUs (Intel Xeon).", "Together these used 29 vCPU-minutes."]}}